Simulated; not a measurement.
{"formula": "Sb4O2S3", "space_group": "P-1", "property": "relaxed structure and formation energy", "method": {"name": "r²SCAN+rVV10", "program": "our DFT code", "known_error": "On layered crystals in our tests, it missed measured formation enthalpies by 0.08 eV per atom and volumes by 1.9% on average. Its competing phases and elements may have used any of our builds. Put on one zero, their energies agreed within 0.13 meV per atom in nine of ten, but about one magnetic run in fifty ended in another state."}, "notes": ["The values with spin–orbit coupling rest on a further run, with no atom moved. All the others leave it out. In our tests on six compounds, our DFT code and VASP differed by 0.01 eV per atom on average in the coupling's effect on the formation energy.", "The hull is built from a list of measured and predicted phases of these elements, in the same method. Most of those were relaxed by a learned potential and then loosely by DFT, which in a few left the potential's cell as it was.", "A label such as Sb1 counts that element's sites, in the structure's order.", "The formation energy is relative to rhombohedral Sb, O₂ molecules and orthorhombic S₈.", "Our list of phases has no other structure of this formula, so none was compared.", "Without spin–orbit coupling, a narrow gap in r²SCAN+rVV10 of a compound of Sb, Te, Hg or Tl can be too wide as well as too narrow."], "structure": {"cell": {"a": 5.705, "b": 6.989, "c": 11.256, "alpha": 79.12, "beta": 77.74, "gamma": 84.71}, "sites": [["Sb", "2i", 0.1601, 0.4184, 0.1872], ["Sb", "2i", 0.1355, 0.1336, 0.6181], ["Sb", "2i", 0.2838, 0.6651, 0.5367], ["Sb", "2i", 0.3114, 0.2393, 0.9628], ["O", "2i", 0.1081, 0.6478, 0.4056], ["O", "2i", 0.3772, 0.3624, 0.5642], ["S", "2i", 0.0868, 0.7647, 0.0932], ["S", "2i", 0.2748, 0.0618, 0.4038], ["S", "2i", 0.4075, 0.5513, 0.824]], "relaxed_in": "r²SCAN+rVV10", "before_relaxation": {"source": "a calculated one from the Alexandria database", "space_group": "P-1", "cell": {"a": 5.782, "b": 7.219, "c": 11.478, "alpha": 76.61, "beta": 78.99, "gamma": 82.79}, "sites": [["Sb", "2i", 0.1455, 0.4395, 0.1971], ["Sb", "2i", 0.1622, 0.1349, 0.6173], ["Sb", "2i", 0.2868, 0.676, 0.5339], ["Sb", "2i", 0.3143, 0.2554, 0.9866], ["O", "2i", 0.1039, 0.6594, 0.4064], ["O", "2i", 0.3831, 0.3612, 0.5675], ["S", "2i", 0.0435, 0.7772, 0.1002], ["S", "2i", 0.2724, 0.063, 0.4076], ["S", "2i", 0.4088, 0.5597, 0.8416]]}}, "values": {"formation_energy_eV_per_atom": -0.618, "energy_above_hull_meV_per_atom": 100, "cohesive_energy_eV_per_atom": 3.52, "band_gap_eV": 0.75, "gap_is_direct": true, "least_direct_gap_eV": 0.75, "density_g_per_cm3": 4.75, "volume_Å3_per_atom": 23.89, "magnetic_order": "none", "formation_energy_with_spin_orbit_eV_per_atom": -0.608, "band_gap_with_spin_orbit_eV": 0.74, "least_direct_gap_with_spin_orbit_eV": 0.74, "dimensions_of_bonding": 2, "is_polar": false, "nearest_neighbours_Å": {"Sb–O": 1.98, "Sb–S": 2.46}, "neighbours": {"Sb1": "4 S (2 at 2.47 to 2.49 and 2 at 3.25 to 3.27 Å, the nearest two 95° apart) and 1 Sb at 2.96 Å [SbS₄, with angles of 76 to 171°]", "Sb2": "2 O at 1.99 and 2.12 Å (83° apart) and 2 S at 2.50 and 2.89 Å [SbO₂S₂, all to one side, with angles of 77 to 153°; 2 more S at 3.41 to 3.49 Å]", "Sb3": "3 O (1 at 1.98, 1 at 2.04 and 1 at 2.11 Å) and 1 S at 2.89 Å [SbO₃S, all to one side, with angles of 75 to 157°; 1 more S at 3.39 Å]", "Sb4": "2 S at 2.46 and 2.49 Å (93° apart) and 1 Sb at 2.96 Å [1 more S at 3.36 Å]", "O1": "2 Sb at 1.98 and 1.99 Å (113° apart)", "O2": "3 Sb (1 at 2.04, 1 at 2.11 and 1 at 2.12 Å)", "S1": "2 Sb at 2.49 Å (102° apart)", "S2": "4 Sb (1 at 2.50, 2 at 2.89 and 1 at 3.27 Å)", "S3": "3 Sb (1 at 2.46, 1 at 2.47 and 1 at 3.25 Å, the nearest two 105° apart)"}, "lowest_mixture_of_other_formulas": [{"formula": "Sb2OS2", "space_group": "P-1", "share_of_atoms": 0.833, "formation_energy_eV_per_atom": -0.7, "structure_is_from": "the Materials Project"}, {"formula": "Sb2O3", "space_group": "Pccn", "share_of_atoms": 0.093, "formation_energy_eV_per_atom": -1.449, "structure_is_from": "the Materials Project"}, {"formula": "Sb", "share_of_atoms": 0.074}], "energy_above_that_mixture_meV_per_atom": 100}, "notes_on_the_results": {"notes": ["DFT reaches this structure both by itself and after a learned potential has taken the relaxation's first steps. No distortion of lower symmetry was looked for, except any that an order of spins or orbitals brings, so the crystal may be unstable against one.", "Through its 0 to 3 O and 1 to 4 S, each Sb shares edges with 1 to 2 Sb, and corners with 1 to 6 Sb (Sb–S/O–Sb 82 to 171°).", "The strongest bonds, judged by their lengths, form layers and chains, and the shortest contact between those is Sb–O at 3.13 Å.", "The Sb₂O₃ in the mixture lies 4 meV per atom below its usual form, which is in space group Fd-3m (COD 9007609).", "No moments survive from a start with parallel spins.", "The band gap is direct, at the zone-boundary point k = (0, 0.5, 0.5). Here k is in the reciprocal axes of the conventional cell."]}, "run_times": {"relaxation_and_ground_state": ["The learned potential PET-MAD, first guess at the structure, which DFT may not use (18 atoms): 16 s on 4 vCPUs (AMD EPYC).", "Our DFT code, r²SCAN+rVV10 single point, 3 runs (18 atoms): from 8 s (32 k-points) to 11 s (24 k-points, spin-polarised) on 16 vCPUs (AMD EPYC), summing to 29 s.", "Our DFT code, r²SCAN+rVV10 relaxation, 5 runs (18 atoms): from 13 s (16 k-points, 8 steps) to 44 s (48 k-points, 12 steps) on 16 vCPUs (AMD EPYC), summing to 2.3 min.", "Our DFT code, r²SCAN+rVV10 single point with band energies, 3 runs (18 atoms, 72 k-points): from 18 s (bands at 24 k-points) to 27 s (bands at 187 k-points) on 16 vCPUs (AMD EPYC), summing to 65 s.", "Our DFT code, r²SCAN+rVV10+SOC single point with band energies (18 atoms, 32 k-points, bands at 13 k-points): 25 s on 16 vCPUs (AMD EPYC).", "Together these used 69 vCPU-minutes."]}}